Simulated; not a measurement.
{"formula": "CuZrF6", "space_group": "I4/mmm", "property": "magnetic ordering temperature, exchange couplings and magnons", "method": {"name": "r²SCAN+U (U = 3 eV on Cu) fit to collinear orders' energies, with a classical Monte Carlo", "program": "The DFT code and UppASD 6.0.2", "known_error": "Our tests had too few crystals with such spins to give its error."}, "notes": ["These values belong to the calculated collinear order, which may well not be the real one, and another order would have others.", "The couplings are from the energies of collinear orders, with the relaxed crystal held. 14 runs were made, in cells of up to 32 atoms. The k-meshes have 16 to 32 points.", "The Curie–Weiss temperature is much rougher than an ordering temperature, and can have the wrong sign where couplings compete.", "With the same couplings, quantum spins S would have mean-field and Curie–Weiss temperatures (S + 1)/S times as large as these classical ones.", "With a U the couplings and magnons may still be too strong. Classical spins order too low, which can hide that in the temperature.", "The remaining notes are on the crystal's structure and ground state.", "In our tests on five chlorides and bromides, the gap in r²SCAN with a U was up to 1.5 eV too narrow. We have tested no fluoride, whose gap may be several eV too narrow.", "r²SCAN+U can choose the wrong magnetic order, or give one to a crystal that really has none.", "With a U, an order of the d orbitals can distort a crystal far more than it really does."], "caution": "Some of these results are doubtful; see the notes after them.", "values": {"neel_temperature_K": null}, "structure": {"cell": {"a": 5.752, "c": 7.857}, "sites": [["Cu", "2a", 0, 0, 0], ["Zr", "2b", 0, 0, 0.5], ["F", "4e", 0, 0, 0.2412], ["F", "8h", 0.254, 0.254, 0]], "relaxed_in": "r²SCAN+U (U = 3 eV on Cu)", "starting_structure": "a calculated one from the Materials Project"}, "ground_state": {"method": "r²SCAN+U", "program": "dft", "energy_above_hull_meV_per_atom": 43, "magnetic_order": "antiferromagnetic"}, "notes_on_the_results": {"notes": ["Without a U, this fit gave KCuF₃ five times its measured temperature, so with spins on Cu none of the figures below is given as a value.", "They are fitted to E = −Σ J e·e over pairs of unit vectors, so a positive J favours parallel spins. There are 5 couplings, out to 7.9 Å, which take in those of longer bonds. The fit misses the energies by 0.00 meV per spin, where those energies span 1.3 meV per spin. The spins are Cu 1.0 μB, by the orders' net moments.", "The chief couplings in meV, each with the first atom's number of such neighbours and how their spins lie: Cu–Cu −0.01 (8 at 5.65 Å, half opposed), −0.01 (4 at 5.75 Å, half opposed), −0.61 (2 at 7.86 Å, opposed).", "All of one atom's couplings add up to: Cu +1.22 meV. In such a sum each counts as positive where it favours this order. In the model, parallel spins lie 1.3 meV per spin above this order, with the structure held.", "Cooled in UppASD, the model ends in a spiral or canted state, 0.01 meV per spin below this order. That gain is 2.0% of the cooled state's energy. In that state the Cu–Cu pairs at 5.65 Å that are parallel in this order have a mean cosine of 0.00, and the Cu–Cu pairs at 5.65 Å that are opposed in this order have a mean cosine of 0.00.", "In a classical Monte Carlo (UppASD) the cooled state orders at 0.93 K, against 4.8 K in mean field. That state isn't the collinear order that was calculated. Its couplings of over a twentieth of the strongest join the spins only into chains. The Monte Carlo's figure then rests on what little holds the order together, and on the shape of the sample that was simulated, so it isn't given as a value. Whether and where the real crystal orders would also depend on quantum fluctuations and on the anisotropy, which is left out. The Curie–Weiss temperature is −5.2 K for these classical spins.", "The remaining notes are on the crystal's structure and ground state.", "The crystal's relaxation began in space group Fm-3m with 8 atoms in the primitive cell, and didn't keep that symmetry.", "Another structure of this formula, one from the Materials Project in space group P-1, lies 6 meV per atom below the crystal."]}, "run_times": {"this_property": ["r²SCAN+U single point, 4 runs (spin-polarised): from 13 s (16 atoms, 32 k-points) to 60 s (32 atoms, 16 k-points) on 4 vCPUs, summing to 2.3 min.", "r²SCAN+U single point, 10 runs (32 atoms, 16 k-points, spin-polarised): 11 to 25 s each on 16 vCPUs, summing to 3.2 min.", "UppASD, classical Heisenberg Monte Carlo temperature scan with the model's ground state (2 spins and 14 couplings per cell, supercells of some thousands of spins): 25 s on 16 vCPUs (AMD EPYC).", "Together these used 67 vCPU-minutes."]}}